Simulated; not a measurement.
{"formula": "Sc3CoPt", "space_group": "P-1", "property": "Bader charges", "method": {"name": "r²SCAN, with Bader's analysis of the density", "program": "our DFT code", "known_error": "In our tests on over 100 crystals, our DFT code's and VASP's mean charges of an element differed by 0.01 e in the median, and by about 0.3 e at most, in perchlorates, where our DFT code's match a calculation with all the electrons."}, "notes": ["Sites are numbered by element in the order of the structure's list, and are given only where an element's atoms differ by 0.05 e or more.", "A Bader charge is not an oxidation state: in a salt it's usually smaller, and in an alloy it also counts how the atoms share the space.", "Our own script averages the atoms' charges, and gives any maximum of the density on a bond between two like atoms of a non-metal or metalloid to those atoms.", "Electrons between the atoms, as in an electride, count as an atom's unless the density has a maximum there.", "The values leave out spin–orbit coupling.", "The remaining notes are on the crystal's structure and ground state.", "r²SCAN puts the magnetic metals Cr, Fe and Co too low in energy beside many of their compounds, so one that has been made can seem unstable, most of all where that element is among its competing phases.", "r²SCAN can give a metal moments that are too large, or that the real one lacks, and can choose the wrong order."], "structure": {"cell": {"a": 7.143, "b": 7.229, "c": 7.863, "alpha": 88.89, "beta": 64.97, "gamma": 87.66}, "sites": [["Sc", "2i", 0.0682, 0.2852, 0.3856], ["Sc", "2i", 0.2063, 0.3825, 0.7188], ["Sc", "2i", 0.2156, 0.021, 0.9727], ["Sc", "2i", 0.2757, 0.5544, 0.0384], ["Sc", "2i", 0.3183, 0.9017, 0.2928], ["Sc", "2i", 0.4138, 0.7714, 0.6336], ["Co", "2i", 0.0247, 0.6802, 0.9002], ["Co", "2i", 0.4478, 0.1961, 0.087], ["Pt", "2i", 0.1048, 0.0377, 0.6651], ["Pt", "2i", 0.3782, 0.5397, 0.3397]], "relaxed_in": "r²SCAN", "starting_structure": "a calculated one from the Alexandria database"}, "values": {"mean_charges_e": {"Sc": 1.45, "Co": -1.77, "Pt": -2.58}, "charges_of_unlike_sites_e": {"Sc1": 1.52, "Sc2": 1.45, "Sc3": 1.39, "Sc4": 1.42, "Sc5": 1.43, "Sc6": 1.48, "Pt1": -2.61, "Pt2": -2.55}, "mean_basin_volumes_Å3": {"Sc": 11.8, "Co": 23.1, "Pt": 33.4}}, "ground_state": {"method": "r²SCAN", "program": "our DFT code", "energy_above_hull_meV_per_atom": 115, "magnetic_order": "antiferromagnetic"}, "notes_on_the_results": {"notes": ["The remaining notes are on the crystal's structure and ground state.", "The crystal's relaxation began in space group P2_1/c with 20 atoms in the primitive cell, and didn't keep that symmetry."]}, "run_times": {"this_property": ["Our DFT code, r²SCAN single point with Bader charges, 2 runs (40 atoms, 120 k-points, spin-polarised): 21 to 38 min each on 16 vCPUs (Intel Xeon)."]}}